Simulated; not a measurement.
{"formula": "CeCoAl4", "space_group": "Pmma", "property": "Bader charges", "method": {"name": "r²SCAN, with Bader's analysis of the density", "program": "our DFT code", "known_error": "In our tests on over 100 crystals, our DFT code's and VASP's mean charges of an element differed by 0.01 e in the median, and by about 0.3 e at most, in perchlorates, where our DFT code's match a calculation with all the electrons."}, "notes": ["Sites are numbered by element in the order of the structure's list, and are given only where an element's atoms differ by 0.05 e or more.", "A Bader charge is not an oxidation state: in a salt it's usually smaller, and in an alloy it also counts how the atoms share the space.", "Our own script averages the atoms' charges, and gives any maximum of the density on a bond between two like atoms of a non-metal or metalloid to those atoms.", "Electrons between the atoms, as in an electride, count as an atom's unless the density has a maximum there.", "The remaining notes are on the crystal's structure and ground state.", "r²SCAN leaves the 4f electron of trivalent Ce at the Fermi level, which can make an insulator a metal. A partly filled 4f shell has several states in r²SCAN, and a calculation can end in one that is up to 0.1 eV per atom above the lowest. r²SCAN puts the magnetic metals Cr, Fe and Co too low in energy beside many of their compounds, so one that has been made can seem unstable, most of all where that element is among its competing phases.", "r²SCAN can give a metal moments that are too large, or that the real one lacks, and can choose the wrong order."], "caution": "The crystal's structure or ground state is in some doubt; see the notes after the results.", "values": {"mean_charges_e": {"Ce": 1.18, "Co": -4.12, "Al": 0.74}, "charges_of_unlike_sites_e": {"Al1": 1.33, "Al2": 0.56, "Al3": 0.53}, "mean_basin_volumes_Å3": {"Ce": 21.8, "Co": 29.7, "Al": 13.4}}, "structure": {"cell": {"a": 7.586, "b": 4.035, "c": 6.864}, "sites": [["Ce", "2e", 0.25, 0, 0.3826], ["Co", "2e", 0.25, 0, 0.8108], ["Al", "2a", 0, 0, 0], ["Al", "2f", 0.25, 0.5, 0.0414], ["Al", "4j", 0.0699, 0.5, 0.7029]], "relaxed_in": "r²SCAN", "starting_structure": "a calculated one from the Materials Project"}, "ground_state": {"method": "r²SCAN", "program": "our DFT code", "energy_above_hull_meV_per_atom": 5, "magnetic_order": "ferromagnetic", "kind_of_order_is_decided_in_this_method": false}, "notes_on_the_results": {"notes": ["The remaining notes are on the crystal's structure and ground state.", "Learned potentials relaxed some other structures of this formula and put them higher, and DFT didn't calculate them, so one may still be lower.", "The magnetic order is undecided, since the states that were compared may fill their orbitals differently."]}, "run_times": {"this_property": ["Our DFT code, r²SCAN single point with Bader charges (12 atoms, 480 k-points, spin-polarised): 71 s on 16 vCPUs (AMD EPYC)."]}}